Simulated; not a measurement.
{"formula": "Ta2O5", "space_group": "Cmcm", "property": "refractive index and optical absorption", "method": {"name": "r²SCAN by independent particles, moved to HSE06's gap, without excitons, local fields, phonons or spin–orbit coupling", "program": "dft", "known_error": "In our tests on 54 crystals with direct gaps over 1.2 eV, it missed the refractive index measured below the gap by 3% on average, while Abbe numbers were about a quarter too high, and absorption near the edge was often only half the measured."}, "notes": ["The onsets share the error of HSE06's gap. In our tests on 35 oxides of early transition metals to which it gave over 4 eV, HSE06's gap was always wider than the measured one, mostly an edge of absorption, by 1.0 eV on average.", "The remaining notes are on the crystal's structure and ground state.", "In a wide-gap oxide of Ti, V, Nb, Ta, Mo or W, the gap in r²SCAN is typically 0 to 15% below the measured edge of absorption, by our tests."], "caution": "The crystal's structure or ground state is in some doubt; see the notes after the results.", "values": {"refractive_index_at_long_wavelengths": 2.01, "electronic_permittivity": 4.03, "refractive_index_at_589_nm": 2.05, "refractive_index_at_589_nm_by_polarisation": {"along a": 2.0, "along b": 2.1, "along c": 2.06}, "birefringence_at_long_wavelengths": 0.098, "birefringence_at_589_nm": 0.101, "abbe_number": 33, "onset_of_direct_absorption_at_1_per_μm_eV": 4.84, "onset_above_band_gap_eV": 0.17, "onset_of_direct_absorption_at_10_per_μm_eV": 5.44, "direct_absorption_at_589_nm_per_μm": 0, "efficiency_of_an_ideal_solar_cell_0.5_μm_thick_by_direct_absorption_percent": 0.0}, "measured": ["Measured on Ta2O5 (phase not stated): electronic permittivity 4.8.", "Measured on Ta2O5 (phase not stated): electronic permittivity 4.84 (from refractive index squared).", "Measured on Ta2O5 (phase not stated): refractive index 2.28 (at 400 nm).", "Measured on Ta2O5 (phase not stated): refractive index 2.24 (single crystal, at 514.5 nm).", "Measured on Ta2O5 (phase not stated): refractive index 2.27 (at 488 nm)."], "structure": {"cell": {"a": 3.805, "b": 10.021, "c": 10.308}, "sites": [["Ta", "8f", 0, 0.1319, 0.0731], ["O", "4c", 0, 0.1904, 0.25], ["O", "8f", 0, 0.0465, 0.6108], ["O", "8f", 0, 0.3206, 0.5438]], "relaxed_in": "r²SCAN", "starting_structure": "a calculated one from the Alexandria database"}, "ground_state": {"method": "r²SCAN", "program": "dft", "energy_above_hull_meV_per_atom": 79, "magnetic_order": "none"}, "notes_on_the_results": {"notes": ["Every transition is moved up by 1.03 eV, which makes the least direct gap 4.82 eV, as in HSE06. The band gap in HSE06 is 4.67 eV, and without phonons nothing is absorbed between the two.", "The transition across r²SCAN's least direct gap, at Γ, is forbidden or nearly so: its Kane energy 2|p|²/m is under 0.01 eV. The first transition at that point whose mean Kane energy is 1 eV or more lies 0.63 eV higher.", "Some polarisation reaches 1 per μm at 4.82 eV, and at 5.29 eV all of them do, a spread of 0.47 eV. By axis, it is first reached at 4.82 eV along a, 5.29 eV along b and 5.22 eV along c.", "Up to 12 eV, the mean ε₂, smoothed, has peaks of 6.7 at 7.5 eV and 4.3 at 10.0 eV.", "The remaining notes are on the crystal's structure and ground state.", "The crystal lies 79 meV per atom above another structure of this formula, one built by analogy with a form of Nb₂O₅, in space group C2/c.", "Another structure of this formula, one from the Materials Project in space group C2/m, lies 65 meV per atom below the crystal."]}, "run_times": {"this_property": ["HSE06 single point with band energies (14 atoms, 24 k-points, bands at 4 k-points): 12 s on 16 vCPUs (AMD EPYC).", "r²SCAN single point with independent-particle optics, 2 runs (14 atoms, 80 k-points): 11 s (1 k-point for the optics, 45 empty bands) and 3.3 min (63 empty bands) on 4 vCPUs (AMD EPYC).", "Together these used 17 vCPU-minutes."]}}